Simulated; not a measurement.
{"formula": "K2MoO3(SeO3)", "space_group": "P2_1/c", "property": "refractive index and optical absorption", "method": {"name": "r²SCAN by independent particles, moved to HSE06's gap, without excitons, local fields, phonons or spin–orbit coupling", "program": "dft", "known_error": "In our tests on 54 crystals with direct gaps over 1.2 eV, it missed the refractive index measured below the gap by 3% on average, while Abbe numbers were about a quarter too high, and absorption near the edge was often only half the measured."}, "notes": ["The onsets share the error of HSE06's gap. In our tests on 35 oxides of early transition metals to which it gave over 4 eV, HSE06's gap was always wider than the measured one, mostly an edge of absorption, by 1.0 eV on average.", "Coordinates of k are in the reciprocal axes of the conventional cell.", "The remaining notes are on the crystal's structure and ground state.", "In a wide-gap oxide of Ti, V, Nb, Ta, Mo or W, the gap in r²SCAN is typically 0 to 15% below the measured edge of absorption, by our tests."], "values": {"refractive_index_at_long_wavelengths": 1.85, "electronic_permittivity": 3.41, "refractive_index_at_589_nm": 1.89, "refractive_index_at_589_nm_by_polarisation": {"at 26° from a": 1.79, "at 49° from c": 1.92, "along b": 1.95}, "birefringence_at_long_wavelengths": 0.144, "birefringence_at_589_nm": 0.159, "abbe_number": 28, "onset_of_direct_absorption_at_1_per_μm_eV": 4.84, "onset_above_band_gap_eV": 0.06, "onset_of_direct_absorption_at_10_per_μm_eV": 5.35, "direct_absorption_at_589_nm_per_μm": 0, "efficiency_of_an_ideal_solar_cell_0.5_μm_thick_by_direct_absorption_percent": 0.0}, "structure": {"cell": {"a": 6.097, "b": 15.323, "c": 7.588, "beta": 112.36}, "sites": [["K", "4e", 0.1088, 0.0553, 0.3135], ["K", "4e", 0.3535, 0.699, 0.1092], ["Mo", "4e", 0.4639, 0.0627, 0.8151], ["Se", "4e", 0.1013, 0.1731, 0.8814], ["O", "4e", 0.0529, 0.2291, 0.281], ["O", "4e", 0.1044, 0.1048, 0.6982], ["O", "4e", 0.2883, 0.5192, 0.4924], ["O", "4e", 0.3716, 0.5226, 0.151], ["O", "4e", 0.4073, 0.1632, 0.9946], ["O", "4e", 0.4118, 0.6369, 0.7933]], "relaxed_in": "r²SCAN", "starting_structure": "a measured one from the Crystallography Open Database"}, "ground_state": {"method": "r²SCAN", "program": "dft", "energy_above_hull_meV_per_atom": 0, "magnetic_order": "none"}, "notes_on_the_results": {"notes": ["Every transition is moved up by 0.98 eV, which makes the least direct gap 4.81 eV, as in HSE06. The band gap in HSE06 is 4.78 eV, and without phonons nothing is absorbed between the two.", "The transition across r²SCAN's least direct gap, at the zone-boundary point k = (0.5, 0, 0), is forbidden or nearly so: its Kane energy 2|p|²/m is under 0.01 eV. The first transition at that point whose mean Kane energy is 1 eV or more lies 0.68 eV higher.", "Some polarisation reaches 1 per μm at 4.82 eV, and at 4.94 eV all of them do, a spread of 0.13 eV. The first polarisation lies along a and the last at 37° from c, 76° apart.", "Up to 12 eV, the mean ε₂, smoothed by 0.1 eV, has peaks of 5.0 at 5.7 eV, 3.8 at 8.1 eV, 3.8 at 9.7 eV and 3.1 at 10.6 eV."]}, "run_times": {"this_property": ["HSE06 single point with band energies (40 atoms, 10 k-points, bands at 7 k-points): 32 s on 32 vCPUs (AMD EPYC).", "r²SCAN single point with independent-particle optics (40 atoms, 24 k-points, 12-point k-mesh for the optics, 321 bands, k·p interpolation between the k-points): 53 s on 16 vCPUs (AMD EPYC).", "r²SCAN single point with independent-particle optics (40 atoms, 24 k-points, 1 k-point for the optics, 94 empty bands): 31 s on 16 vCPUs (AMD EPYC).", "Together these used 39 vCPU-minutes."]}}